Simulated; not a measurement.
{"formula": "BaGe(PO4)2", "space_group": "C2/m", "property": "point defect", "of": {"defect": "Sb on Ge's site"}, "method": {"name": "DD-RSH-CAM supercell at one k-point, with the atoms held where r²SCAN left them after a search in PBEsol, and corrected for its size", "program": "VASP 6.6.1, with our DFT code for the band gap and the permittivities, and pydefect 0.10.1 for the correction", "known_error": "Seventeen donors' levels were 0.19 eV from measured ones on average, but the six deeper than 0.1 eV were 0.4 off and the worst 1.7."}, "notes": ["Charges from +1 to −1 were calculated, in a supercell of 96 atoms whose images lie 10.6 Å apart. There, at one mean-value k-point, away from Γ, VASP relaxed twelve defect structures with PBEsol, and then, with r²SCAN, the best at each charge that the defect held. A relaxation stops, often at its first step in the second functional, once it is predicted to gain under 4 meV more in the first or 8 meV in the second, and that gain is counted. One that runs out of steps may have up to 50 meV left. The size correction (after Kumagai and Oba) uses a static permittivity of 7.1 to 10.5 by axis.", "Only the nearest neighbours are listed, so longer bonds may be left out.", "In our tests on nine oxides of Zn, Cd or main-group metals, DD-RSH-CAM's gap was always wider than the measured one, by 0.7 eV on average. So this gap may be too wide, and levels may lie nearer one edge or both than is given.", "The remaining notes are on the crystal's structure and ground state.", "The gap in r²SCAN is typically 20 to 30% too narrow, by our tests."], "caution": "Some of these results are doubtful; see the notes after them.", "values": {"host_band_gap_eV": 9.09, "stable_charges": [1, -1], "transition_levels": [{"charges": "+1/-1", "above_valence_band_eV": 5.9, "below_conduction_band_eV": 3.2}]}, "structure": {"cell": {"a": 7.978, "b": 5.091, "c": 7.735, "beta": 95.07}, "sites": [["Ba", "2a", 0, 0, 0], ["Ge", "2c", 0, 0, 0.5], ["P", "4i", 0.3694, 0, 0.696], ["O", "4i", 0.2291, 0, 0.5493], ["O", "4i", 0.3174, 0, 0.8794], ["O", "8j", 0.0189, 0.253, 0.3244]], "relaxed_in": "r²SCAN", "starting_structure": "a measured one from the Crystallography Open Database"}, "ground_state": {"method": "r²SCAN", "program": "our DFT code", "energy_above_hull_meV_per_atom": 0, "magnetic_order": "none"}, "notes_on_the_results": {"notes": ["VASP then ran DD-RSH-CAM on three of the defect's structures and on the perfect cell, with the atoms held. Those are the states that were stable in r²SCAN or might become so, and the hybrid hasn't tested any other charge. The valence-band top is the perfect cell's highest level, moved by r²SCAN's step from its k-point to the true top, and the gap of 9.1 eV is DD-RSH-CAM's by our DFT code. DD-RSH-CAM's share of exact exchange falls from 100% at short range to 35% at long range, which is the inverse of the crystal's electronic permittivity, and is half way between at 0.3 Å.", "As the Fermi level rises through the gap, the defect's charge goes from +1 to −1. (+1/−1) lies 5.90 eV above the valence-band top and 3.20 eV below the conduction-band bottom. It takes more than one electron at once (negative U), and there the charge 0 lies 0.66 eV higher.", "Counting from the valence-band top, the study from r²SCAN's energies, in HSE06's gap of 6.5 eV, has (+1/−1) at 3.85 eV. That puts (+1/−1) 2.69 eV below HSE06's conduction-band bottom.", "At a charge of +1, it has 6 O at 1.93 to 1.96 Å, where Ge had 6 O at 1.83 to 1.89 Å. At a charge of −1, it has 5 O at 2.09 to 2.35 Å, where Ge had 6 O at 1.83 to 1.89 Å (of which 1 O is now 2.55 Å away), and lies 0.3 Å off the site, and 2 O atoms have moved 1.0 Å away from the defect's site.", "At a charge of −1, DD-RSH-CAM leaves a force of 1.3 eV/Å, net of any in the perfect cell, on an atom, so that state might gain up to some tenths of an eV by relaxing."]}, "run_times": {"this_property": ["Our DFT code, r²SCAN DFPT permittivity and Born charges with their ground state (12 atoms, 64 k-points, further k-points of its own for the field's response): 10 s on 16 vCPUs (AMD EPYC).", "Our DFT code, RPA@r²SCAN dielectric matrix at one q-point with its ground state (12 atoms, 3 k-points, 653 empty bands, 150 eV screening cutoff): 10 s on 16 vCPUs (AMD EPYC).", "Our DFT code, DD-RSH-CAM single point (12 atoms, 36 k-points): 26 s on 16 vCPUs (AMD EPYC).", "Our DFT code, DD-RSH-CAM's screened stand-in single point with band energies (12 atoms, 36 k-points, bands at 2 k-points): 43 s on 16 vCPUs (AMD EPYC).", "Our DFT code, r²SCAN single point (12 atoms, 64 k-points): 8 s on 4 vCPUs (AMD EPYC).", "Our DFT code, HSE06 single point with band energies (12 atoms, 36 k-points, bands at 2 k-points): 40 s on 16 vCPUs (AMD EPYC).", "Our DFT code, r²SCAN single point with band energies (12 atoms, 147 k-points, bands at 4 k-points): 11 s on 4 vCPUs (AMD EPYC).", "Our DFT code, r²SCAN DFPT Γ-point phonons, permittivity and Born charges with their ground state (12 atoms, 64 k-points, further k-points of its own for the field's response): 19 s on 16 vCPUs (AMD EPYC).", "pydefect, finite-size charge corrections, 13 runs: 2 to 5 s each on 4 vCPUs, summing to 41 s.", "Its runs, timed or not, include those on the perfect crystal, and the semilocal search for the defect's structures."]}}